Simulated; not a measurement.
{"formula": "YScAg", "space_group": "I4mm", "property": "a calculation that gave no result", "of": {"calculation": "magnetocrystalline anisotropy", "settings": {"functional": "r2SCAN", "self-consistent": false}}, "method": {"name": "magnetocrystalline anisotropy, for the crystal as relaxed in r²SCAN", "program": "dft"}, "notes": ["The remaining notes are on the crystal's structure and ground state.", "r²SCAN can give a metal moments that are too large, or that the real one lacks, and can choose the wrong order."], "caution": "The crystal's structure or ground state is in some doubt; see the notes after the results.", "structure": {"cell": {"a": 3.524, "c": 11.716}, "sites": [["Y", "2a", 0, 0, 0], ["Sc", "2a", 0, 0, 0.3], ["Ag", "2a", 0, 0, 0.6689]], "relaxed_in": "r²SCAN", "starting_structure": "a calculated one from the Alexandria database"}, "ground_state": {"method": "r²SCAN", "program": "dft", "energy_above_hull_meV_per_atom": 58, "magnetic_order": "ferromagnetic", "kind_of_order_is_decided_in_this_method": false}, "notes_on_the_results": {"notes": ["The anisotropy is not settled, since the spins' response to spin–orbit coupling could not be solved.", "The remaining notes are on the crystal's structure and ground state.", "The magnetic order is undecided, since the lowest states are too close to rank with confidence."]}, "run_times": {"this_calculation": ["r²SCAN single point with force-theorem magnetic anisotropy, stopped by an error (3 atoms, 512 k-points, spin-polarised): 18 s on 16 vCPUs (AMD EPYC)."]}}